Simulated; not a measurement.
{"property": "segregation of a dopant, solute or vacancy to a planar fault", "host": "Ir", "host_structure": "fcc", "fault": "intrinsic stacking fault on (1 1 1)", "guest": "Ga on a site of Ir", "series": ["Guests on sites of Ir at the intrinsic stacking fault on (1 1 1) in fcc Ir"], "definition": "A segregation energy is that of the cell with the guest at a site, less that with it at the reference, 12.2 Å from the fault's middle. A negative one means that the fault binds the guest.", "method": "r²SCAN, with plane waves and PAW, in a fixed periodic cell of 132 sites, in which the faults lie 24 Å apart and the guest 9.4 Å from its images. The learned potential PET-MAD, which knows no charge, relaxed 15 starts, with the guest or its neighbours pushed off each site. r²SCAN relaxed every atom, from each ideal site, keeping each start's symmetry. The plane waves faded out smoothly about a cutoff of 570 eV, with Gaussian smearing of 0.2 eV, and energies are taken to zero width. It was relaxed on 4×4×1 k-points, and its energy is on 7×7×2. The DFT code's search for lower electronic states ran on each final structure, on the coarser mesh, and included magnetic ones. PBEsol and RPBE repeated the main sites as single points on r²SCAN's structures, at 330 and 330 eV. The structures were scaled by 0.996 for PBEsol and 1.011 for RPBE, which brings the pure host to that functional's own volume. There is no spin–orbit coupling, and no vibration or temperature. Neighbours are listed out to 3.32 Å, or to 1.22 times the nearest one's distance if that is more.", "known_errors": "No segregation energy has been checked directly. The changes that they imply in an intrinsic fault's energy missed their check against four measured alloys of Cu and Ag, with 5 to 10% of solute: all fell, as measured, but the median error was 75% (8 mJ/m²), and the three of Cu fell too far. Wider or longer cells, or denser k-meshes, moved the energies of ten substitutional solutes in nonmagnetic elemental metals by 0.005 eV (5%) on average, and at most by 0.02. Larger cells weren't tried in compounds. A search with three times the starts and no symmetry changed one of 13 cases drawn at random, none of them an interstitial, by over 0.01 eV. That was Ni in TiN, by 0.06, which can leave its site in several directions. A metal's expansion is an estimate, corrected by the finer mesh's stress and a guessed stiffness, and can differ by 0.05 Å from its relaxed structure's.", "segregation_energy_on_the_site_nearest_the_fault's_middle_eV": {"r2SCAN": -0.299, "PBEsol": -0.285, "RPBE": -0.264}, "agreement": "The methods agree on the sign. They span 0.035, or 12% of their mean size.", "sites": [{"height_ang": -1.12, "segregation_energy_eV": {"r2SCAN": -0.299, "PBEsol": -0.285, "RPBE": -0.264}, "r2SCAN": {"without_the_guest": {"stacking": "hexagonal", "neighbours_ang": "9 Ir at 2.718, 3 Ir at 2.741", "bader_charge_e": -0.02}, "neighbours_ang": "3 Ir at 2.714, 6 Ir at 2.721, 3 Ir at 2.730", "move_off_the_site_ang": 0.03, "bader_charge_e": 0.93, "segregation_on_the_coarser_mesh_eV": -0.311}}, {"height_ang": -3.34, "segregation_energy_eV": {"r2SCAN": -0.116, "PBEsol": -0.092, "RPBE": -0.089}, "r2SCAN": {"without_the_guest": {"stacking": "cubic", "neighbours_ang": "6 Ir at 2.715, 6 Ir at 2.719", "bader_charge_e": 0.02}, "neighbours_ang": "9 Ir at 2.712, 3 Ir at 2.723", "move_off_the_site_ang": 0.0, "bader_charge_e": 0.95, "segregation_on_the_coarser_mesh_eV": -0.092}}, {"height_ang": -5.55, "segregation_energy_eV": {"r2SCAN": 0.032}, "r2SCAN": {"without_the_guest": {"stacking": "cubic", "neighbours_ang": "3 Ir at 2.713, 9 Ir at 2.720", "bader_charge_e": 0.0}, "neighbours_ang": "6 Ir at 2.715, 6 Ir at 2.724", "move_off_the_site_ang": 0.01, "bader_charge_e": 0.93, "segregation_on_the_coarser_mesh_eV": 0.057}}, {"height_ang": -10.0, "segregation_energy_eV": {"r2SCAN": -0.011}, "r2SCAN": {"without_the_guest": {"stacking": "cubic", "neighbours_ang": "12 Ir at 2.719", "bader_charge_e": 0.0}, "neighbours_ang": "6 Ir at 2.715, 6 Ir at 2.725", "move_off_the_site_ang": 0.0, "bader_charge_e": 0.93, "segregation_on_the_coarser_mesh_eV": -0.01}}, {"height_ang": -12.22, "role": "the reference", "stands_at_eV": 0.0, "r2SCAN": {"without_the_guest": {"stacking": "cubic", "neighbours_ang": "12 Ir at 2.719", "bader_charge_e": 0.0}, "neighbours_ang": "6 Ir at 2.715, 6 Ir at 2.724", "move_off_the_site_ang": 0.0, "bader_charge_e": 0.93}}], "change_in_the_fault's_energy_for_each_percent_of_those_sites_mJ_per_m2": {"about": "It's an estimate for dilute guests spread at random, with no segregation. One part sums the energies on the 6 atomic planes of Ir nearest the fault, and is uncertain by about 1.7, from the reference alone. The other is from the clean fault's energies in the DFT code under biaxial strains of ±2%, as each per cent changes the lattice by −0.002%, taken as alike along all axes.", "r2SCAN": -19.1, "its_parts": {"from_the_sites": -19.1, "from_the_lattice": 0.0}}, "relaxation_volume_at_the_reference_from_the_cell's_pressure_r2SCAN_ang3": -0.1, "clean_fault_r2SCAN": {"energy_mJ_per_m2": 437, "expansion_along_the_normal_ang": 0.01, "volume_for_each_site_ang3": 14.22}, "perfect_crystal_r2SCAN": {"space_group": "Fm-3m (225)", "unstrained_cell_to_which_the_indices_refer": {"a_ang": 3.845, "b_ang": 3.845, "c_ang": 3.845, "alpha": 90.0, "beta": 90.0, "gamma": 90.0}, "bulk_modulus_at_fixed_shape_and_sites_GPa": 377}, "structures_r2SCAN": {"about": "The atoms are those nearest the guest, in Å from it, with z along the fault's normal.", "cell_ang": [[8.157, -4.709, 0.0], [0.0, 9.419, 0.0], [0.0, 0.0, 24.431]], "at_a_height_of_-1.12_ang": ["Ga 0.000 0.000 0.000", "Ir 1.370 0.791 2.205", "Ir 0.000 -1.582 2.205", "Ir -1.370 0.791 2.205", "Ir 1.353 2.361 -0.025", "Ir 2.721 -0.009 -0.025", "Ir -1.369 -2.352 -0.025", "Ir 1.369 -2.352 -0.025", "Ir -2.721 -0.009 -0.025", "Ir -1.353 2.361 -0.025", "Ir 1.358 0.784 -2.235", "Ir 0.000 -1.569 -2.235", "Ir -1.358 0.784 -2.235", "Ir -2.715 -1.567 2.217", "Ir 2.715 -1.567 2.217", "Ir 0.000 3.135 2.217", "Ir -2.710 -1.565 -2.235", "Ir 2.710 -1.565 -2.235", "Ir 0.000 3.129 -2.235", "Ir 0.000 0.000 4.413", "Ir 2.717 3.138 2.220", "Ir 4.076 0.784 2.220", "Ir -1.359 -3.922 2.220", "Ir 1.359 -3.922 2.220", "Ir -4.076 0.784 2.220", "Ir -2.717 3.138 2.220", "Ir 4.077 2.354 -0.024", "Ir 0.000 -4.708 -0.024", "Ir -4.077 2.354 -0.024", "Ir 2.721 3.136 -2.237"], "at_the_reference": ["Ga 0.000 0.000 0.000", "Ir 1.357 2.351 0.000", "Ir 2.715 0.000 0.000", "Ir -1.357 -2.351 0.000", "Ir 1.357 -2.351 0.000", "Ir -2.715 0.000 0.000", "Ir -1.357 2.351 0.000", "Ir 1.360 0.785 -2.226", "Ir -1.360 -0.785 2.226", "Ir 1.360 -0.785 2.226", "Ir 0.000 -1.571 -2.226", "Ir 0.000 1.571 2.226", "Ir -1.360 0.785 -2.226", "Ir 2.713 1.566 2.213", "Ir -2.713 -1.566 -2.213", "Ir 0.000 -3.133 2.213", "Ir 2.713 -1.566 -2.213", "Ir -2.713 1.566 2.213", "Ir 0.000 3.133 -2.213", "Ir 1.358 0.784 4.440", "Ir 4.078 2.355 0.000", "Ir -1.358 -0.784 -4.440", "Ir 0.000 -1.568 4.440", "Ir 1.358 -0.784 -4.440", "Ir 0.000 4.709 0.000", "Ir 4.078 -2.355 0.000", "Ir -1.358 0.784 4.440", "Ir 0.000 1.568 -4.440", "Ir 2.723 -3.137 2.219", "Ir 1.356 -3.927 -2.219"]}, "run_times": ["r²SCAN relaxation of the perfect crystal, in the DFT code (1 atoms): 14 s on 8 vCPUs (AMD EPYC).", "r²SCAN relaxation of a fault, with single points of it and of the perfect crystal, in the DFT code, in which at least one calculation stopped for want of memory (11 atoms): 489 s on 16 vCPUs (AMD EPYC).", "a search of a guest's sites and forms on the learned potential PET-MAD (132 atoms): 69 s on 16 vCPUs (AMD EPYC).", "r²SCAN runs of the wide cell without a guest, in the DFT code, 2 runs (132 atoms): 113 to 470 s each on 16 vCPUs (AMD EPYC).", "r²SCAN relaxation and single point of a guest at one site, in the DFT code, 5 runs (132 atoms): 1,799 to 3,613 s each on 16 vCPUs (AMD EPYC, Intel Xeon).", "PBEsol search for the perfect crystal's volume, in the DFT code (1 atoms): 5 s on 8 vCPUs (AMD EPYC).", "PBEsol single points on r²SCAN's structures, in the DFT code, 3 runs (132 atoms): 361 to 779 s each on 16 vCPUs (AMD EPYC, Intel Xeon).", "RPBE search for the perfect crystal's volume, in the DFT code (1 atoms): 4 s on 8 vCPUs (AMD EPYC).", "RPBE single points on r²SCAN's structures, in the DFT code, 3 runs (132 atoms): 434 to 706 s each on 16 vCPUs (AMD EPYC)."]}